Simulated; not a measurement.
{"material": "amorphous Al₀.₈Ca₀.₂O₁.₄ on GaN", "family": "amorphous insulators on GaN and silicon carbide", "design": {"channel": "GaN", "host": "Al", "guest": "Ca", "share": 0.2, "nitrogen": 0}, "what": "one cell of amorphous Al₀.₈Ca₀.₂O₁.₄", "formula": "Al40Ca10O70", "method": "Quenched from the melt with the learned potential PET-MAD, which also gave the vibrations, and relaxed with its cell in r²SCAN (our DFT code). The gap with vibrations is from one snapshot, so its difference from the gap at rest is noisy. A gap is at Γ. It passes over one filled level for every 20 anions, and up to as many empty ones that are spread over fewer than ten atoms. Our DFT code is version 0.2.0, and VASP is version 6.6.1, in our patched build r10. PET-MAD gives forces in two ways, as the gradient of its energy and by a quicker direct prediction, which needn't agree with it. This cell was quenched with the gradient, and the glasses in the method's own check against measurements with the direct forces. The optical permittivity is from r²SCAN in VASP.", "check_against_measurements": {"summary": "Barriers for holes were compared with 18 photoemission values from three groups, mostly of simple oxides on GaN. A change of insulator within one group's values was 0.63 eV off, against 1.03 eV for predicting no change, but among the metal oxides alone it was hardly better than predicting no change. Barriers for electrons failed the same check (1.6 eV off, no better than no change), and oxynitrides, the interface's own dipole and the other properties are unchecked.", "properties": {"barrier for holes": {"bar": "missed, with an error in a change of 0.63 eV, where 0.5 was allowed and predicting no change gives 1.03", "least_change_taken_as_resolved": "0.65 eV"}}, "failed": {"barrier for electrons": "an error in a change of 1.63 eV, against a bar of 0.50 and 1.60 for predicting no change"}}, "known_limit": "Against 12 measured cases on GaN and SiC, ten of this method's conduction edges were within about 0.8 eV, as often high as low. MgO's was about 3 eV too low, and that of an oxide of Al and Ti 1.5 eV too high. So a change in the barrier for electrons between insulators was no better than predicting none.", "caveats": ["By our own rule, a cell is partly crystallised if its cations' strongest Bragg peak is over half a perfect crystal's. Glassy ones have 0.15 to 0.4 of it, and some lie between.", "The hybrid's gaps of these glasses can miss those of real films by about 2 eV either way. Silica's is 9.9 eV against a measured 8.9 (Afanas'ev and Stesmans, 2000), and MgO's barriers on GaN are 2.3 eV for holes and 0.1 for electrons, against a measured 1.2 and 2.8 (Supardan and colleagues, 2019)."], "quench_ps": 14.1, "partly_crystallised": false, "density_g_cm3": 3.045, "optical_permittivity_zz": 2.8, "gap_ev": {"r2scan": 4.369, "hse06": 5.413, "dielectric_dependent_pbe0": 7.21, "dielectric_dependent_pbe0_with_vibrations": 6.988}, "cations": {"Al": {"anions_around": 4.45, "median_bond_angstrom": 1.794}, "Ca": {"anions_around": 6.6, "median_bond_angstrom": 2.437}}, "largest_force_left_ev_angstrom": 0.034, "structure_from_learned_potential": {"lattice_angstrom": [[11.344, 0.0, 0.0], [0.0, 11.344, 0.0], [0.0, 0.0, 11.344]], "sites_fractional": [["Al", 0.7721, 0.8936, 0.2764], ["O", 0.1598, 0.308, 0.0192], ["Al", 0.577, 0.5648, 0.1944], ["O", 0.4994, 0.8783, 0.0126], ["O", 0.4032, 0.5247, 0.5426], ["O", 0.3618, 0.9653, 0.6119], ["O", 0.9669, 0.8516, 0.0045], ["Al", 0.7585, 0.0852, 0.4814], ["O", 0.1257, 0.3055, 0.5292], ["Al", 0.6886, 0.7096, 0.472], ["O", 0.1914, 0.8429, 0.8845], ["Ca", 0.4497, 0.3578, 0.3792], ["O", 0.3186, 0.1964, 0.3972], ["O", 0.4422, 0.9654, 0.2548], ["Al", 0.133, 0.0284, 0.2686], ["O", 0.6329, 0.2237, 0.7696], ["O", 0.3666, 0.3627, 0.142], ["O", 0.9935, 0.6508, 0.5968], ["O", 0.8597, 0.089, 0.0069], ["O", 0.2572, 0.1505, 0.8047], ["O", 0.0593, 0.0217, 0.903], ["O", 0.2553, 0.1274, 0.1874], ["O", 0.8276, 0.3209, 0.8676], ["O", 0.0001, 0.0548, 0.1848], ["O", 0.5898, 0.1777, 0.0572], ["Al", 0.8386, 0.7655, 0.0272], ["Al", 0.0618, 0.4411, 0.5621], ["O", 0.1747, 0.5248, 0.6248], ["Al", 0.1755, 0.2502, 0.3971], ["Al", 0.1141, 0.1024, 0.7851], ["Al", 0.212, 0.9306, 0.565], ["Ca", 0.794, 0.4156, 0.4702], ["Al", 0.8992, 0.1625, 0.2878], ["O", 0.0676, 0.1426, 0.3654], ["Ca", 0.2928, 0.9297, 0.0359], ["O", 0.1812, 0.8946, 0.1966], ["Al", 0.4176, 0.6397, 0.4277], ["Al", 0.2392, 0.6978, 0.9083], ["O", 0.8185, 0.0314, 0.6151], ["O", 0.2059, 0.7842, 0.6008], ["O", 0.33, 0.7223, 0.031], ["Al", 0.3858, 0.1111, 0.2813], ["Al", 0.5679, 0.2115, 0.6219], ["O", 0.5174, 0.1894, 0.2978], ["Al", 0.4937, 0.3829, 0.0458], ["O", 0.1963, 0.9457, 0.4094], ["O", 0.9692, 0.5417, 0.19], ["O", 0.0552, 0.7375, 0.353], ["Al", 0.6136, 0.8953, 0.8943], ["O", 0.6154, 0.4251, 0.9384], ["Al", 0.1879, 0.8063, 0.3276], ["O", 0.0497, 0.6918, 0.8142], ["O", 0.8296, 0.014, 0.3569], ["O", 0.6276, 0.8888, 0.7387], ["Al", 0.1315, 0.672, 0.6704], ["Al", 0.9486, 0.3471, 0.7778], ["Al", 0.5441, 0.8831, 0.1667], ["Al", 0.7738, 0.8927, 0.6771], ["Al", 0.98, 0.0062, 0.0401], ["Al", 0.0171, 0.591, 0.9296], ["O", 0.8344, 0.2159, 0.444], ["O", 0.8313, 0.6468, 0.3947], ["Al", 0.8544, 0.6365, 0.2402], ["Al", 0.3181, 0.5132, 0.6895], ["Al", 0.9782, 0.6516, 0.4467], ["O", 0.0256, 0.4489, 0.8637], ["O", 0.7608, 0.1775, 0.1978], ["O", 0.2635, 0.4018, 0.8011], ["O", 0.3013, 0.7011, 0.3435], ["O", 0.6814, 0.9572, 0.1635], ["O", 0.8775, 0.6207, 0.9756], ["O", 0.4453, 0.2754, 0.924], ["O", 0.4202, 0.2117, 0.6739], ["O", 0.9251, 0.3165, 0.248], ["O", 0.6815, 0.4988, 0.7387], ["O", 0.4749, 0.5472, 0.3128], ["O", 0.927, 0.4109, 0.6391], ["O", 0.5035, 0.7431, 0.5076], ["Ca", 0.8304, 0.1032, 0.8173], ["Al", 0.3513, 0.2772, 0.8036], ["O", 0.6671, 0.0392, 0.9211], ["Ca", 0.3073, 0.5766, 0.1746], ["Al", 0.1678, 0.4202, 0.9216], ["Al", 0.6192, 0.2346, 0.1983], ["O", 0.4547, 0.0357, 0.844], ["O", 0.5213, 0.6855, 0.8666], ["Ca", 0.4388, 0.7859, 0.6957], ["Ca", 0.9943, 0.1463, 0.5559], ["O", 0.4668, 0.4767, 0.7399], ["O", 0.0081, 0.491, 0.4226], ["O", 0.5986, 0.3844, 0.1727], ["O", 0.6529, 0.5612, 0.5072], ["O", 0.7646, 0.7664, 0.5929], ["O", 0.1675, 0.3584, 0.2749], ["O", 0.2882, 0.6471, 0.7693], ["O", 0.4827, 0.5473, 0.0601], ["O", 0.1659, 0.5699, 0.9822], ["Al", 0.691, 0.3608, 0.8189], ["Al", 0.5641, 0.5419, 0.8446], ["O", 0.1238, 0.0232, 0.652], ["O", 0.7127, 0.7961, 0.9547], ["Ca", 0.8453, 0.6505, 0.7286], ["O", 0.7302, 0.561, 0.1933], ["Al", 0.7214, 0.079, 0.07], ["O", 0.0056, 0.2071, 0.7541], ["Al", 0.4852, 0.7113, 0.0186], ["Al", 0.3686, 0.0696, 0.7232], ["Al", 0.2362, 0.2822, 0.1465], ["Al", 0.5479, 0.1465, 0.9053], ["O", 0.6681, 0.8314, 0.3714], ["O", 0.609, 0.0968, 0.5261], ["O", 0.5892, 0.3441, 0.5468], ["O", 0.5459, 0.7263, 0.1675], ["O", 0.8965, 0.8743, 0.7746], ["Al", 0.0321, 0.8593, 0.8586], ["Ca", 0.5077, 0.9337, 0.4522], ["O", 0.8397, 0.7816, 0.1864], ["Al", 0.023, 0.4278, 0.2778], ["Al", 0.5582, 0.487, 0.6037], ["Ca", 0.8168, 0.4115, 0.0924]]}, "structure_after_r2scan": {"lattice_angstrom": [[11.728, 0.208, 0.297], [0.208, 11.243, -0.011], [0.297, -0.011, 10.763]], "sites_fractional": [["Al", 0.7591, 0.895, 0.2824], ["O", 0.208, 0.2982, 0.9876], ["Al", 0.5677, 0.588, 0.1869], ["O", 0.487, 0.8904, 0.9939], ["O", 0.398, 0.5232, 0.5281], ["O", 0.354, 0.9745, 0.6043], ["O", 0.003, 0.8029, 0.0177], ["Al", 0.7649, 0.0864, 0.4949], ["O", 0.1171, 0.3225, 0.5372], ["Al", 0.7196, 0.7078, 0.4776], ["O", 0.2082, 0.8509, 0.8674], ["Ca", 0.4499, 0.3603, 0.3602], ["O", 0.3089, 0.2199, 0.3851], ["O", 0.4174, 0.9609, 0.2486], ["Al", 0.1262, 0.048, 0.2716], ["O", 0.6362, 0.2391, 0.7603], ["O", 0.3649, 0.3672, 0.1516], ["O", 0.0071, 0.6263, 0.6052], ["O", 0.8577, 0.9718, 0.0406], ["O", 0.2736, 0.1195, 0.8303], ["O", 0.0573, 0.0088, 0.9242], ["O", 0.2528, 0.1258, 0.1797], ["O", 0.8294, 0.3051, 0.8853], ["O", 0.9961, 0.0819, 0.1875], ["O", 0.5781, 0.1348, 0.0575], ["Al", 0.8376, 0.8026, 0.0116], ["Al", 0.0563, 0.4648, 0.5675], ["O", 0.1876, 0.5222, 0.6167], ["Al", 0.168, 0.2698, 0.3976], ["Al", 0.1287, 0.0935, 0.8055], ["Al", 0.211, 0.9378, 0.5622], ["Ca", 0.7937, 0.4188, 0.4727], ["Al", 0.8821, 0.1683, 0.2795], ["O", 0.0743, 0.1559, 0.3794], ["Ca", 0.2904, 0.9412, 0.0291], ["O", 0.1377, 0.9091, 0.1792], ["Al", 0.3898, 0.652, 0.418], ["Al", 0.2294, 0.6974, 0.9077], ["O", 0.8422, 0.0304, 0.6208], ["O", 0.197, 0.7903, 0.5998], ["O", 0.3251, 0.7284, 0.0256], ["Al", 0.3747, 0.1103, 0.2827], ["Al", 0.5638, 0.2264, 0.6191], ["O", 0.5104, 0.1636, 0.3111], ["Al", 0.4942, 0.3815, 0.0494], ["O", 0.1922, 0.9517, 0.3981], ["O", 0.9671, 0.5515, 0.1568], ["O", 0.0312, 0.7614, 0.3654], ["Al", 0.6174, 0.9073, 0.8635], ["O", 0.6169, 0.4157, 0.9415], ["Al", 0.1626, 0.8123, 0.3232], ["O", 0.0773, 0.684, 0.8299], ["O", 0.819, 0.018, 0.3515], ["O", 0.6703, 0.8645, 0.713], ["Al", 0.1416, 0.666, 0.67], ["Al", 0.9564, 0.3479, 0.807], ["Al", 0.5281, 0.8954, 0.1514], ["Al", 0.814, 0.8824, 0.6688], ["Al", 0.0063, 0.9571, 0.0834], ["Al", 0.0088, 0.6081, 0.9896], ["O", 0.8325, 0.2184, 0.4467], ["O", 0.8281, 0.6284, 0.3788], ["Al", 0.836, 0.6324, 0.2135], ["Al", 0.3246, 0.505, 0.6836], ["Al", 0.9546, 0.6695, 0.4597], ["O", 0.0199, 0.4532, 0.9005], ["O", 0.7597, 0.1719, 0.1692], ["O", 0.2696, 0.4012, 0.7967], ["O", 0.271, 0.6992, 0.3295], ["O", 0.6554, 0.96, 0.1876], ["O", 0.8647, 0.6457, 0.9645], ["O", 0.4517, 0.2682, 0.9335], ["O", 0.4191, 0.2209, 0.6838], ["O", 0.9046, 0.3295, 0.2456], ["O", 0.7049, 0.5019, 0.7507], ["O", 0.4652, 0.5587, 0.3046], ["O", 0.9305, 0.4109, 0.6615], ["O", 0.4518, 0.7608, 0.4996], ["Ca", 0.8775, 0.0746, 0.8409], ["Al", 0.3317, 0.2668, 0.8455], ["O", 0.6954, 0.0489, 0.8959], ["Ca", 0.3034, 0.5746, 0.1655], ["Al", 0.1668, 0.4321, 0.919], ["Al", 0.6091, 0.2014, 0.1969], ["O", 0.4999, 0.0294, 0.8094], ["O", 0.529, 0.6917, 0.8527], ["Ca", 0.4056, 0.7851, 0.6964], ["Ca", 0.9963, 0.1698, 0.5708], ["O", 0.4778, 0.4875, 0.7325], ["O", 0.9997, 0.4979, 0.4155], ["O", 0.5879, 0.3547, 0.1774], ["O", 0.649, 0.5835, 0.5231], ["O", 0.8341, 0.7567, 0.5667], ["O", 0.1477, 0.361, 0.254], ["O", 0.2919, 0.6403, 0.7668], ["O", 0.4836, 0.5502, 0.0522], ["O", 0.1691, 0.5698, 0.0027], ["Al", 0.7068, 0.3596, 0.818], ["Al", 0.5727, 0.5424, 0.8409], ["O", 0.121, 0.0298, 0.6585], ["O", 0.7007, 0.826, 0.9654], ["Ca", 0.8563, 0.6295, 0.7543], ["O", 0.7137, 0.556, 0.1834], ["Al", 0.7197, 0.0437, 0.0621], ["O", 0.0286, 0.211, 0.7883], ["Al", 0.4757, 0.7232, 0.0044], ["Al", 0.3869, 0.0729, 0.7181], ["Al", 0.2436, 0.2832, 0.1411], ["Al", 0.5662, 0.1502, 0.8908], ["O", 0.673, 0.8311, 0.3982], ["O", 0.6184, 0.1, 0.5371], ["O", 0.5865, 0.3534, 0.5258], ["O", 0.5352, 0.7396, 0.1575], ["O", 0.9158, 0.8638, 0.7878], ["Al", 0.0524, 0.8474, 0.8604], ["Ca", 0.5133, 0.941, 0.4524], ["O", 0.8263, 0.7846, 0.1835], ["Al", 0.008, 0.4347, 0.2641], ["Al", 0.542, 0.4966, 0.5801], ["Ca", 0.7794, 0.3817, 0.0926]]}, "run_times": ["r²SCAN and HSE06 on the channel's crystal in our DFT code (4 atoms): 11 s on 16 vCPUs (Intel Xeon).", "melt and quench of the insulator on the channel with PET-MAD, 10 runs (309 atoms): 784 to 3,010 s each on 16 vCPUs (AMD EPYC, Intel Xeon).", "r²SCAN relaxation of the stack in our DFT code, 10 runs (399 atoms): 341 to 1,289 s each on 16 vCPUs (AMD EPYC, Intel Xeon).", "melt, quench and vibrations of the glass with PET-MAD, on its energy's gradient, 6 runs (120 atoms): 3,834 to 4,713 s each on 4 vCPUs (AMD EPYC, Intel Xeon).", "r²SCAN relaxation of the glass in our DFT code, 6 runs (120 atoms): 92 to 249 s each on 16 vCPUs (AMD EPYC, Intel Xeon).", "levels of the glass in our DFT code, once with HSE06 and twice with dielectric-dependent PBE0, 6 runs (120 atoms): 157 to 395 s each on 16 vCPUs (AMD EPYC, Intel Xeon)."]}